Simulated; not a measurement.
{"series": "Crystals of Gd with 1 ligand bound by 1 N and 1 O, 2 ligands bound by 1 N and 2 O", "what_changes": "the ligands, or the crystal's form", "about": "These values are gathered from the members' own records, and the series may have further members that aren't given here. A pair of members is compared in the methods that have both. The methods disagree on it if two put it in opposite orders, each by more than any stated margin, and it's otherwise too close to tell if one is within that margin. Signs are counted likewise. A percentage is null where the mean size is within the margin. Agreement between methods doesn't show that they're right.", "quantities": [{"quantity": "the static energy of sublimation, in kJ/mol", "methods_and_checks": ["Plane-wave PAW DFT in VASP 6.6.1, at 520 eV, without spin–orbit coupling. rev-vdW-DF2 relaxed the crystal, with its cell and in its starting symmetry unless a mode at Γ proved clearly unstable, and the free molecule. r²SCAN-D4, r²SCAN+rVV10 and, in all but the dearest crystals, PBE0-D4 are single points on those structures. The compound is taken to stay this crystal and to evaporate whole: melting, other crystal forms, the loss of a ligand and decomposition weren't calculated, so a value doesn't show that it can be sublimed. In a check against measurements, rev-vdW-DF2 met our marks for enthalpies and temperatures, but missed our mark for changes between like compounds. They're mostly halides, carbonyls, cyclopentadienyls and β-diketonates, with no amide or alkoxide. Some vibrations, single points and gases' shapes were redone after its first scores. On 69 measured crystals the enthalpy's mean error was 13% in rev-vdW-DF2, 13% in r²SCAN-D4, 19% in r²SCAN+rVV10 and 11% in PBE0-D4, with biases of +8%, +3%, +17% and +3%. Part of that is the measurements', as two of one compound differ by 13% on average, in the 39 that have several. In rev-vdW-DF2 the change between 92 like pairs was off by 14 kJ/mol (81% of its mean size), with the right sign in 40 of the 53 changes of 10 kJ/mol or more. On 29, the kelvins at which a measured pressure is reached were off by 8%, 12%, 8% and 12%, in that order of methods, and the pressures by a mean 1.0, 1.6, 1.0 and 1.7 powers of ten. For the 16 metal-organics, hypothetical packings included, log10 of the calculated pressure over the measured one averaged +1.2, +1.9, +0.1 and +2.4, and 9 M(acac)3's entropies of sublimation were 12 to 20% too high, which r²SCAN+rVV10's high enthalpies offset. Hypothetical packings were off by 24% in 25 enthalpies and 15% in 6 temperatures, in rev-vdW-DF2. The worst temperature, ZrBr4's, was off by -44%."], "members": [{"member": "Gd(C11H20NO2)3 (C11H20NO2 is COCCN=C(C)C=C([O-])C(C)(C)C) in P2_1/c, COD 4318576", "rev-vdW-DF2": 181.0, "r²SCAN-D4": 157.3, "r²SCAN+rVV10": 187.5}, {"member": "Gd(C12H22NO2)3 (C12H22NO2 is CCC(C=C([O-])C(C)(C)C)=NCCOC) in P-1, hypothetical, packed as its analogue in COD 4318575", "rev-vdW-DF2": 184.8, "r²SCAN-D4": 159.3, "r²SCAN+rVV10": 192.4, "PBE0-D4": 146.4}], "agreement": {"margin": 2.0, "all methods": {"on_each_member's_sign": {"agree": 2, "disagree": 0}, "on_each_pair's_order": {"agree": 0, "disagree": 0, "too_close_to_tell": 1}}, "r²SCAN-D4 against rev-vdW-DF2": {"on_each_member's_sign": {"agree": 2, "disagree": 0}, "on_each_pair's_order": {"agree": 0, "disagree": 0, "too_close_to_tell": 1}, "mean_difference": -24.6, "mean_absolute_difference_as_percent_of_the_mean_size": 13.4, "mean_absolute_difference_in_changes_between_members_as_percent_of_their_mean_size": 47.4}, "r²SCAN+rVV10 against rev-vdW-DF2": {"on_each_member's_sign": {"agree": 2, "disagree": 0}, "on_each_pair's_order": {"agree": 1, "disagree": 0}, "mean_difference": 7.05, "mean_absolute_difference_as_percent_of_the_mean_size": 3.9, "mean_absolute_difference_in_changes_between_members_as_percent_of_their_mean_size": 28.9}}}]}